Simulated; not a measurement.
{"formula": "Cs2CdGe3S8", "space_group": "P2_12_12_1", "property": "relaxed structure and ground state", "method": {"name": "MS2", "program": "VASP 6.6.1", "in_general": "The crystal is relaxed with density functional theory in VASP, a plane-wave PAW code, using MS2, a meta-GGA functional, with spin. DFT starts from a learned potential's guess (PET-MAD or PET-OMat) where that lies near the starting structure, and from the starting structure too where the guess goes far. A few collinear magnetic orders are tried wherever a moment survives, and the relaxation keeps the starting symmetry unless such an order lowers it. All this is at 0 K, for perfectly ordered crystals, without zero-point energy, spin–orbit coupling, a Hubbard U or long-range dispersion forces. VASP gives the energies, forces and stresses, and our own optimiser moves the atoms and the cell, with the stress corrected for the finite cutoff. In our tests, runs on one structure settled in states up to 0.17 eV per atom apart, and volumes were up to 8% too small."}, "structure": {"cell": {"a": 7.502, "b": 13.376, "c": 17.144}, "sites": [["Cs", "4a", 0.2257, 0.2095, 0.3507], ["Cs", "4a", 0.2474, 0.1355, 0.9427], ["Cd", "4a", 0.027, 0.9947, 0.6502], ["Ge", "4a", 0.029, 0.5316, 0.3465], ["Ge", "4a", 0.2277, 0.5478, 0.6804], ["Ge", "4a", 0.2407, 0.5435, 0.0195], ["S", "4a", 0.0018, 0.1142, 0.7644], ["S", "4a", 0.0128, 0.4284, 0.2412], ["S", "4a", 0.0074, 0.1006, 0.5265], ["S", "4a", 0.0139, 0.4251, 0.4501], ["S", "4a", 0.2105, 0.1239, 0.1518], ["S", "4a", 0.2047, 0.3894, 0.6373], ["S", "4a", 0.2352, 0.3838, 0.0608], ["S", "4a", 0.2356, 0.3751, 0.8463]], "relaxed_in": "MS2", "starting_structure": "a measured one from the Crystallography Open Database", "before_relaxation": {"space_group": "P2_12_12_1", "cell": {"a": 7.419, "b": 12.51, "c": 17.084}, "sites": [["Cs", "4a", 0.231, 0.1928, 0.3487], ["Cs", "4a", 0.2479, 0.1322, 0.9452], ["Cd", "4a", 0.0298, 0.9992, 0.6518], ["Ge", "4a", 0.029, 0.5297, 0.3461], ["Ge", "4a", 0.2315, 0.5481, 0.6774], ["Ge", "4a", 0.239, 0.5552, 0.0172], ["S", "4a", 0.0041, 0.1182, 0.7701], ["S", "4a", 0.009, 0.4218, 0.2393], ["S", "4a", 0.0097, 0.1158, 0.5307], ["S", "4a", 0.0124, 0.4124, 0.448], ["S", "4a", 0.2104, 0.1294, 0.15], ["S", "4a", 0.2138, 0.3768, 0.6371], ["S", "4a", 0.2323, 0.3833, 0.056], ["S", "4a", 0.2336, 0.3716, 0.8437]]}}, "values": {"volume_Å3_per_atom": 30.72, "density_g_per_cm3": 3.29, "formation_energy_eV_per_atom": -0.801, "band_gap_eV": 2.94, "least_direct_gap_eV": 2.94, "magnetic_order": "none"}, "measured": ["Measured at an unlisted temperature: a = 7.419 Å, b = 12.510 Å and c = 17.084 Å (Morris et al., Chemistry of Materials, 2013; COD 4001809). The relaxed volume is 8.5% larger. In the measured cell, the relaxed fractional coordinates put every atom within 0.22 Å of its measured place."], "notes_on_the_results": {"notes": ["Relaxed Cs₂CdGe₃S₈: space group P2_12_12_1, 56 atoms in the primitive cell, 30.72 Å³ per atom, 3.29 g/cm³", "Neighbours: Cs1 has 8 S at 3.60 to 4.13 Å [2 more S at 4.43 to 4.45 Å]. Cs2 has 9 S at 3.58 to 3.93 Å. Cd has 4 S (2 at 2.53, 1 at 2.54 and 1 at 2.56 Å) [CdS₄ tetrahedron, angles 102 to 116°]. Ge1, Ge2 and Ge3 have 4 S at 2.16 to 2.28 Å [GeS₄ tetrahedron, angles 95 to 118°]. S1 and S5 have 1 Ge at 2.16 to 2.18 Å, 1 Cd at 2.53 Å (Ge–S–Cd 98 to 107°) and 2 Cs at 3.58 to 3.71 Å. S2, S4 and S6 have 2 Ge at 2.23 to 2.28 Å (85 to 105° apart) and 2 Cs at 3.71 to 4.13 Å. S3 has 1 Ge at 2.16 Å, 1 Cd at 2.56 Å (Ge–S–Cd 99°) and 3 Cs (1 at 3.73, 1 at 3.92 and 1 at 3.93 Å). S7 has 2 Ge at 2.25 and 2.26 Å (84° apart) and 3 Cs (1 at 3.67, 1 at 3.85 and 1 at 3.89 Å). S8 has 1 Ge at 2.16 Å, 1 Cd at 2.54 Å (Ge–S–Cd 106°) and 1 Cs at 3.61 Å. The shortest Ge–Ge distance is 3.03 Å and Cd–Ge 3.55 Å.", "Formation energy: −0.801 eV per atom, from bcc Cs (space group Im-3m), hcp Cd (space group P6_3/mmc), Ge (space group Fd-3m) and orthorhombic S₈ (space group Fddd).", "Magnetism: no moments survive from a start with parallel spins.", "Band gap (MS2): 2.94 eV, direct, at a point near k = (0, 0.17, 0). Here k is in the reciprocal axes of the conventional cell."]}, "run_times": {"this_calculation": ["The learned potential PET-MAD, first guess at the structure, which DFT may not use (56 atoms): 31 s on 4 vCPUs (Intel Xeon).", "VASP, MS2 single point, 2 runs (56 atoms): 28 min (4 k-points, spin-polarised, light settings) and 54 min (16 k-points) on 16 vCPUs.", "The learned potential PET-OMat, finite-difference Hessian to precondition DFT's relaxation (56 atoms): 20 s on 4 vCPUs (AMD EPYC).", "VASP, MS2 relaxation (56 atoms, 4 k-points, 8 steps): 83 min on 32 vCPUs (AMD EPYC).", "VASP, MS2 single point with band energies (56 atoms, 8 k-points, bands at 59 k-points): 2.9 h on 32 vCPUs (Intel Xeon).", "Together these used 159 vCPU-hours."]}}